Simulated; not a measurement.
{"formula": "Sr2InNpO6", "space_group": "P2_1/c", "property": "relaxed structure and formation energy", "method": {"name": "r²SCAN+U (U = 1 eV on Np)", "program": "dft", "known_error": "On 18 oxides and halides of Np and Pu in our tests, each left out of the fit of its elements' energies, it missed measured formation enthalpies by 0.04 eV per atom on average, but, partly against estimated enthalpies, it put some halides 0.05 to 0.27 too low."}, "notes": ["A learned potential took the relaxation's first steps, and DFT finished it. No distortion of lower symmetry was looked for, except any that an order of spins or orbitals brings, so the crystal may be unstable against one.", "The values with spin–orbit coupling rest on a further run, with no atom moved and the spins started along c. All the others leave it out.", "The hull is built from a list of measured and predicted phases of these elements, in the same method. Most of those were relaxed by a learned potential and then loosely by DFT, which in a few left the potential's cell as it was.", "The energies of the metals with a U, and of O₂, F₂ and Cl₂, each have a shift that is fitted to measured formation enthalpies.", "A label such as O1 counts that element's sites, in the structure's order.", "Our list of phases has no other structure of this formula, so none was compared.", "The moments on neptunium are the spins alone, without the orbital moment, which opposes the spin and is usually as large or larger. The real moments on neptunium, and their order, may be quite different, or they may vanish.", "Neptunium has no stable isotope, so this crystal is radioactive.", "Its gap is called direct or indirect in the zone of the magnetic cell, which is twice as large as the crystal's primitive cell and folds its bands.", "The formation energy isn't corrected for spin–orbit coupling.", "In our tests on NpO₂ and PuO₂, the gap in r²SCAN+U was 0.9 to 1.4 eV too narrow (against the measured gaps in McCleskey et al., J. Appl. Phys. 113, 013515, 2013).", "With spin–orbit coupling a gap in r²SCAN+U is usually too narrow, so it needn't be nearer the real one than the gap without.", "r²SCAN+U can choose the wrong magnetic order, or give one to a crystal that really has none."], "caution": "Some of these results are doubtful; see the notes after them.", "structure": {"cell": {"a": 5.896, "b": 5.959, "c": 10.191, "beta": 125.24}, "sites": [["Sr", "4e", 0.2383, 0.0403, 0.7484], ["In", "2a", 0, 0, 0], ["Np", "2d", 0.5, 0, 0.5], ["O", "4e", 0.1618, 0.2066, 0.4548], ["O", "4e", 0.2445, 0.712, 0.4517], ["O", "4e", 0.344, 0.0292, 0.2539]], "relaxed_in": "r²SCAN+U (U = 1 eV on Np)", "before_relaxation": {"source": "a calculated one from the Alexandria database", "space_group": "P2_1/c", "cell": {"a": 5.913, "b": 6.028, "c": 10.276, "beta": 124.99}, "sites": [["Sr", "4e", 0.239, 0.0424, 0.7491], ["In", "2a", 0, 0, 0], ["Np", "2d", 0.5, 0, 0.5], ["O", "4e", 0.1639, 0.2031, 0.4542], ["O", "4e", 0.2499, 0.7118, 0.4515], ["O", "4e", 0.3429, 0.031, 0.2534]]}}, "values": {"formation_energy_eV_per_atom": -2.979, "energy_above_hull_meV_per_atom": 10, "band_gap_eV": 1.62, "gap_is_direct": false, "least_direct_gap_eV": 1.78, "density_g_per_cm3": 7.08, "volume_Å3_per_atom": 14.62, "magnetic_order": "antiferromagnetic", "kind_of_order_is_decided_in_this_method": false, "net_moment_μB_per_formula_unit": 0.0, "band_gap_with_spin_orbit_eV": 1.4, "dimensions_of_bonding": 3, "is_polar": false, "nearest_neighbours_Å": {"Np–O": 2.12, "In–O": 2.16, "Sr–O": 2.51}, "neighbours": {"Sr": "8 O at 2.51 to 2.99 Å [2 more O at 3.44 Å]", "In": "6 O (2 at 2.16, 2 at 2.18 and 2 at 2.19 Å) [InO₆ octahedron]", "Np": "6 O (2 at 2.12, 2 at 2.14 and 2 at 2.15 Å) [NpO₆ octahedron]", "O1": "1 Np at 2.15 Å, 1 In at 2.16 Å and 3 Sr (1 at 2.53, 1 at 2.83 and 1 at 2.93 Å)", "O2": "1 Np at 2.14 Å, 1 In at 2.18 Å and 3 Sr (1 at 2.54, 1 at 2.78 and 1 at 2.99 Å)", "O3": "1 Np at 2.12 Å, 1 In at 2.19 Å and 2 Sr at 2.51 and 2.63 Å"}, "shortest_distances_of_other_pairs_Å": {"Sr–In": 3.43, "Sr–Np": 3.45}, "lowest_mixture_of_other_formulas": [{"formula": "Sr3NpO6", "space_group": "R-3", "share_of_atoms": 0.5, "formation_energy_eV_per_atom": -3.249, "structure_is_from": "Alexandria"}, {"formula": "SrIn2O4", "space_group": "Pnma", "share_of_atoms": 0.35, "formation_energy_eV_per_atom": -2.327, "structure_is_from": "the Materials Project"}, {"formula": "NpO2", "space_group": "Fm-3m", "share_of_atoms": 0.15, "formation_energy_eV_per_atom": -3.662, "structure_is_from": "the Materials Project"}], "energy_above_that_mixture_meV_per_atom": 10}, "notes_on_the_results": {"notes": ["The lowest orders that were compared lie within 1 meV per magnetic atom of each other, so in this method the crystal would order only below about 10 K, if at all, unless other pairs of spins couple more strongly.", "Through its 8 O, Sr shares faces with 1 In and 1 Np, edges with 4 Sr, 2 In and 2 Np, and corners with 6 Sr, 1 In and 1 Np. Through its 6 O, In shares faces with 2 Sr, edges with 4 Sr, and corners with 2 Sr and 6 Np. Through its 6 O, Np shares faces with 2 Sr, edges with 4 Sr, and corners with 2 Sr and 6 In.", "The formation energy is relative to fcc Sr (ferromagnetic in r²SCAN, unlike the real metal; the moments lower that metal by about 8 meV per Sr atom), tetragonal In, Np's fitted energy and O₂'s fitted energy.", "The magnetic order is undecided, since the lowest states are too close to rank with confidence.", "The gap depends on the order: in r²SCAN+U and on the same k-points, another state, with a net moment of 2.0 μB per formula unit, has a gap that is 0.23 eV narrower.", "Occupations of the f shells' natural orbitals, out of 1 for each spin, with U = 1 eV on Np: Np, majority 1.00, 0.99, 0.30, 0.27, 0.18, 0.10 × 2 and minority 0.18, 0.17 × 2, 0.09 × 2, 0.06, 0.00. These 5f orbitals are found without spin–orbit coupling, which would mix them, so the real states are combinations of them.", "The electrons with a U may settle in several states, and this is the lowest that a search found in this cell.", "Its band edges weren't searched for again with spin–orbit coupling, so its gap with that may be too wide."]}, "run_times": {"relaxation_and_ground_state": ["The learned potential PET-OMat, first guess at the structure, which DFT may not use (20 atoms): 7 s on 4 vCPUs (Intel Xeon).", "r²SCAN+U single point, 6 runs (20 atoms): from 18 s (36 k-points, light settings) to 4.5 min (36 k-points, spin-polarised) on 4 vCPUs (Intel Xeon), summing to 11 min.", "r²SCAN+U single point, 13 runs (spin-polarised): from 19 s (40 atoms, 12 k-points, light settings) to 3.2 min (40 atoms, 80 k-points) on 16 vCPUs (Intel Xeon), summing to 14 min.", "r²SCAN+U search for the lowest filling of the orbitals, 2 runs (spin-polarised, light settings): 44 s (20 atoms, 8 k-points) and 71 s (40 atoms, 9 k-points) on 4 vCPUs (Intel Xeon).", "r²SCAN+U relaxation (20 atoms, 36 k-points, spin-polarised, 9 steps): 67 s on 16 vCPUs (AMD EPYC).", "r²SCAN+U single point with band energies, 3 runs (40 atoms, spin-polarised): from 29 s (12 k-points, bands at 13 k-points) to 3.9 min (80 k-points, bands at 56 k-points) on 16 vCPUs, summing to 6.1 min.", "r²SCAN+U+SOC single point with band energies (40 atoms, 12 k-points, bands at 13 k-points): 14 min on 16 vCPUs (Intel Xeon).", "Together these used 11 vCPU-hours."]}}